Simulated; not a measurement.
{"formula": "Ta4C3N", "space_group": "Pm-3m", "property": "core-level shift in X-ray photoemission", "of": {"line": "C 1s", "reference": "graphite, in space group 194"}, "method": {"name": "r²SCAN without spin–orbit coupling, with a core electron lifted to the Fermi level on one atom in a supercell of 32 atoms, and the valence electrons relaxed (ΔSCF). Our own script subtracts the reference crystal's result", "program": "VASP 6.6.1", "known_error": "In our tests on 43 lines of metals it missed the measured shifts by 0.3 eV on average, and Pd's and Pt's in intermetallics were about 0.6 too high."}, "notes": ["A positive shift is a higher binding energy than the reference's. The initial-state part is from the level's depth in the ground state, and the screening part is positive where the hole is screened less well than in the reference. Satellites, vibrations and surfaces are left out.", "The level's depth is from the crystal's own cell, and the screening part from two runs of the supercell with the same settings, with the hole and without. There the hole's atom is a species of its own, and the others may have softer PAW files.", "The reference was calculated at its measured structure."], "structure": {"cell": {"a": 4.445}, "sites": [["Ta", "1a", 0, 0, 0], ["Ta", "3c", 0, 0.5, 0.5], ["C", "3d", 0.5, 0, 0], ["N", "1b", 0.5, 0.5, 0.5]], "relaxed_in": "r²SCAN", "starting_structure": "an ordered model of a disordered alloy, made by putting other elements into a structure from the Materials Project or the Crystallography Open Database and relaxing it with the learned potential PET-OMat"}, "values": {"binding_energy_from_the_fermi_level_eV": 283.05, "binding_energy_shift_eV": -1.35, "initial_state_part_eV": -0.11, "screening_part_eV": -1.25, "counted_from": "the Fermi level", "reference_counted_from": "the Fermi level"}, "ground_state": {"method": "r²SCAN", "program": "our DFT code", "energy_above_hull_meV_per_atom": 81, "magnetic_order": "none"}, "run_times": {"this_property": ["VASP, r²SCAN ground state with its core levels, 2 runs: 23 s (4 atoms, 7,290 k-points) and 30 s (8 atoms, 11×11×11 k-mesh) on 16 vCPUs (AMD EPYC).", "VASP, r²SCAN ΔSCF core-level binding energy from a ground state and a core-hole run, 2 runs: 2.4 min (32 atoms, 4×4×4 k-mesh) and 6.3 min (96 atoms, 48 k-points) on 16 vCPUs (AMD EPYC).", "Together these used 2.5 vCPU-hours.", "Its runs, timed or not, include those on its reference."]}}